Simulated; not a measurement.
{"formula": "RbCr5S8", "space_group": "C2/m", "property": "lattice thermal conductivity", "of": {"temperature_K": 300}, "method": {"name": "the phonons' Boltzmann equation with three-phonon, four-phonon and isotope scattering but none by spins, and wave-like tunnelling between branches, on forces from r²SCAN", "program": "The DFT code, phono3py 4.13 and FourPhonon 1.3, with our own scripts for the force constants", "known_error": "In our test of r²SCAN near 300 K on 44 crystals that are bonded in three dimensions, it lay typically 13% above single crystals' measured values and 50% above polycrystals', and one in ten was off by a factor of 2. None of those was a metal or a magnet, or held hydrogen."}, "notes": ["The conductivity is a mean over directions, for the perfect lattice as it is at 0 K, whether or not that survives to this temperature.", "The force constants were fitted to the forces in 50 randomly displaced supercells, with Born charges found by perturbation theory with PBEsol+U, on the crystal as relaxed in that, with a U of 2.8 eV on Cr.", "The forces are those of the antiferromagnetic state that was calculated, at 0 K. Heat that the spins carry is left out, and so is their scattering of phonons. That scattering would lower the lattice's part, above all where the spins are disordered. In our test at 300 K, MnF₂, MnO and MnTe, and NiO and Fe₂O₃ with a U, came out at 0.7 to 1.4 times their measured conductivities, but Cr₂O₃ at 3.4 times.", "The strongest bonds set the cubic forces' share, which says little of a loosely held atom.", "The carriers' medians are weighted by the heat that each mode carries, and that of the free path needn't be the product of the other two. These medians follow whichever modes still carry the heat, so more scattering can raise them.", "The carriers' speed along a direction is only its part that way, and the figures that name no direction are of the mean.", "Branches are counted from the lowest at each wavevector.", "The phonons' mesh has 630 wavevectors, and a listed mode's share of the heat is that of all its equivalent wavevectors together. The modes nearest Γ also stand for the longer waves that the mesh misses, so their shares, and those of the lowest frequencies, depend on the mesh.", "Tunnelling between branches is in the conductivity, and is left out of the shares of the heat and of the medians.", "The heat capacity and the diffusivity too are the vibrations' alone.", "Wavevectors q are in the reciprocal axes of the conventional cell.", "The remaining notes are on the crystal's structure and ground state.", "r²SCAN can choose the wrong magnetic order, or give one to a crystal that really has none."], "caution": "The crystal's structure or ground state is in some doubt; see the notes after the results.", "structure": {"cell": {"a": 18.008, "b": 3.501, "c": 8.736, "beta": 105.38}, "sites": [["Rb", "2a", 0, 0, 0], ["Cr", "2d", 0, 0.5, 0.5], ["Cr", "4i", 0.1607, 0, 0.481], ["Cr", "4i", 0.2051, 0, 0.8331], ["S", "4i", 0.0761, 0, 0.6496], ["S", "4i", 0.2605, 0, 0.3414], ["S", "4i", 0.3281, 0, 0.015], ["S", "4i", 0.4126, 0, 0.6665]], "relaxed_in": "r²SCAN", "starting_structure": "a measured one from the Crystallography Open Database"}, "values": {"conductivity_W_per_m_K": 5.9, "conductivity_by_axis_W_per_m_K": {"a": 3.6, "b": 11, "c": 2.9}, "principal_conductivities_W_per_m_K": [2.8, 3.8, 11], "isotopically_pure_conductivity_W_per_m_K": 6.0, "conductivity_in_100_nm_grains_W_per_m_K": 4.3, "conductivity_by_axis_within_one_100_nm_grain_W_per_m_K": {"a": 2.3, "b": 8.7, "c": 1.8}, "frequency_below_which_heat_is_carried_in_100_nm_grains_cm-1": {"50%": 118, "90%": 217}, "percent_of_heat_by_the_lowest_three_branches_in_100_nm_grains": 25, "lattice_thermal_diffusivity_mm2_per_s": 3.0, "isochoric_heat_capacity_MJ_per_m3_K": 1.94, "heat_carriers": {"median_free_path_nm": 16, "median_speed_km_per_s": 2.5, "median_lifetime_ps": 6.6, "percent_of_heat_capacity_that_carries_half_the_heat": 3.3}, "heat_carriers_along_the_best_direction": {"median_speed_km_per_s": 2.2, "median_lifetime_ps": 5.7, "percent_of_heat_capacity_that_carries_half_the_heat": 4.3}, "heat_carriers_along_the_worst_direction": {"median_speed_km_per_s": 1.8, "median_lifetime_ps": 19, "percent_of_heat_capacity_that_carries_half_the_heat": 0.25}, "frequency_below_which_heat_is_carried_cm-1": {"50%": 98, "90%": 199}, "percent_of_heat_by_frequency_cm-1": {"0 to 50": 33, "50 to 100": 18, "100 to 150": 26, "150 to 200": 13, "200 to 250": 5, "250 to 300": 2, "over 300": 4}, "percent_of_heat_by_branch": {"1": 12, "2": 13, "3": 14, "4": 7, "5": 7, "6": 8, "7 to 42": 40}, "modes_that_carry_the_most_heat": [{"branch": 3, "at": "q = (0, 1/15, 0)", "equivalent_wavevectors": 2, "frequency_cm-1": 39, "speed_km_per_s": 5.8, "lifetime_ps": 44, "percent_of_heat": 2.5}, {"branch": 3, "at": "q = (0, 0, 1/7)", "equivalent_wavevectors": 2, "frequency_cm-1": 30, "speed_km_per_s": 5.4, "lifetime_ps": 59, "percent_of_heat": 2.4}, {"branch": 3, "at": "q = (1/3, 0, 0)", "equivalent_wavevectors": 2, "frequency_cm-1": 34, "speed_km_per_s": 5.0, "lifetime_ps": 46, "percent_of_heat": 1.9}, {"branch": 2, "at": "q = (0, 1/15, 1/7)", "equivalent_wavevectors": 4, "frequency_cm-1": 29, "speed_km_per_s": 3.3, "lifetime_ps": 50, "percent_of_heat": 1.5}, {"branch": 2, "at": "q = (1/3, 1/15, 0)", "equivalent_wavevectors": 4, "frequency_cm-1": 31, "speed_km_per_s": 3.2, "lifetime_ps": 42, "percent_of_heat": 1.2}, {"branch": 1, "at": "q = (0, 1/15, 0)", "equivalent_wavevectors": 2, "frequency_cm-1": 19, "speed_km_per_s": 2.9, "lifetime_ps": 78, "percent_of_heat": 1.2}, {"branch": 2, "at": "q = (1/3, 0, −1/7)", "equivalent_wavevectors": 2, "frequency_cm-1": 22, "speed_km_per_s": 2.9, "lifetime_ps": 86, "percent_of_heat": 1.1}, {"branch": 3, "at": "q = (1/3, 0, −1/7)", "equivalent_wavevectors": 2, "frequency_cm-1": 36, "speed_km_per_s": 4.6, "lifetime_ps": 31, "percent_of_heat": 1.1}], "heat_capacity_weighted_anharmonic_linewidth_percent_of_frequency": 1.0, "cubic_forces_at_classical_thermal_displacements_percent_of_harmonic": 16, "four_phonon_percent_of_heat_carrying_phonons_scattering": 11, "tunnelling_percent_of_conductivity": 3}, "ground_state": {"method": "r²SCAN", "program": "dft", "energy_above_hull_meV_per_atom": 0, "magnetic_order": "antiferromagnetic"}, "notes_on_the_results": {"notes": ["The direction of the lowest principal value lies 13° from c.", "The conductivity would be 16% higher without four-phonon scattering, and 1% lower in the relaxation-time approximation.", "Our own correction for the longest sound waves, which phono3py's mesh samples poorly, gives 9% of the conductivity.", "The grains' walls are taken to scatter every phonon. The conductivity in grains includes 0.18 W/(m K) of tunnelling, which was calculated again with the walls' scattering added to the modes' widths. The values by axis within one grain include tunnelling.", "By the fitted force constants, the lowest optical mode at Γ is 55 cm⁻¹, moving the atoms mostly along a, with 83% of its kinetic energy on Rb; and the lowest mode of the waves that double the cell, at q = (1/2, 1/2, 1/2), is 35 cm⁻¹, moving the atoms mostly along a, with 100% of its kinetic energy on Rb. Under 40 cm⁻¹ the fit can be off by tens of cm⁻¹, and can hide a weak instability. A mode can be low because its atoms are heavy, so these shares needn't show which atom is held most loosely.", "A separate calculation of its harmonic spectrum, by frozen waves, found no imaginary mode at its own wavevectors.", "The remaining notes are on the crystal's structure and ground state.", "Without a U, the gap in r²SCAN of a compound with moments on an open d shell can be several times too narrow."]}, "run_times": {"this_property": ["Drawing of randomly displaced supercells: 2 s on 4 vCPUs (Intel Xeon).", "r²SCAN single point, 54 runs (spin-polarised): from 31 s (84 atoms, 5 k-points) to 2.8 min (140 atoms, 12 k-points) on 16 vCPUs (AMD EPYC), summing to 71 min.", "PBEsol+U single point, 2 runs (28 atoms, spin-polarised): 9 s (40 k-points) and 20 s (96 k-points) on 16 vCPUs (AMD EPYC).", "PBEsol+U relaxation (28 atoms, 40 k-points, spin-polarised, 5 steps): 13 s on 16 vCPUs (AMD EPYC).", "PBEsol+U single point with band energies, 2 runs (28 atoms, 96 k-points, spin-polarised): 33 s (bands at 33 k-points) and 34 s (bands at 34 k-points) on 16 vCPUs (AMD EPYC).", "PBEsol+U DFPT permittivity and Born charges with their ground state (28 atoms, 54 k-points, further k-points of its own for the field's response, spin-polarised): 2.6 min on 16 vCPUs (AMD EPYC).", "phono3py and FourPhonon, phonon Boltzmann transport with three-phonon scattering and randomly sampled four-phonon processes, after a fit of force constants to given forces (14 atoms, 630 three-phonon q-points): 6.9 min on 16 vCPUs (AMD EPYC).", "Together these used 22 vCPU-hours."]}}